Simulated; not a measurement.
{"formula": "Ho2O3", "space_group": "Ia-3", "property": "electric field gradients and quadrupole couplings", "method": {"name": "r²SCAN", "program": "our DFT code", "known_error": "In our tests on 74 crystals, 83 quadrupole couplings of various elements lay typically 10% from the measured ones, and within 25% four times in five, though small ones can be far off."}, "notes": ["The gradients are for atoms at rest. Vzz is the tensor's principal value of largest size. A coupling is the size of eQVzz/h, for the isotope's tabulated quadrupole moment Q (Stone, IAEA, INDC(NDS)-0833, 2021). A site's number counts its element's sites in the structure's order.", "Any hyperfine field from the 4f moments of Ho is left out.", "The remaining notes are on the crystal's structure and ground state.", "Ho is calculated as trivalent, with its 4f electrons held in the core, so their moment and levels are left out. Its PAW file is pslibrary's, regenerated with an added f projector that was set by agreement with VASP.", "The gap in r²SCAN is usually too narrow, but the 4f levels that are left out, above all Pr's and Tb's, can really lie inside a wide gap, and make the real one narrower still."], "caution": "The crystal's structure or ground state is in some doubt; see the notes after the results.", "values": {"sites": {"Ho1": {"Vzz_1e21_V_per_m2": null}, "Ho2": {"Vzz_1e21_V_per_m2": null}, "O": {"Vzz_1e21_V_per_m2": 1.44, "asymmetry": 0.53, "Vzz_axis": "at 77° to its shortest bond (to Ho)", "isotope": "17O", "quadrupole_coupling_size_MHz": 0.893, "highest_NQR_line_MHz": 0.255}}}, "structure": {"cell": {"a": 10.526}, "sites": [["Ho", "8a", 0, 0, 0], ["Ho", "24d", 0.2827, 0, 0.25], ["O", "48e", 0.0984, 0.1411, 0.6297]], "relaxed_in": "r²SCAN", "starting_structure": "a measured one from the Crystallography Open Database"}, "ground_state": {"method": "r²SCAN", "program": "our DFT code", "energy_above_hull_meV_per_atom": 0, "magnetic_order_without_4f_moments": "none"}, "notes_on_the_results": {"notes": ["In 10²¹ V/m², Vzz comes out as +26.0 (asymmetry 0.00) at Ho1 and −13.6 (asymmetry 0.41) at Ho2. That isn't given as a value, since the 4f electrons are frozen as a round shell, which leaves out their own gradient.", "By Löwdin's projections, O's p orbital along the axis of Vzz holds 1.66 electrons, and the two across it 1.68 each on average. These counts move charge from anions to cations, so they compare only between sites with like neighbours, and to about 0.03 electron. In our tests an imbalance of under 0.2 electron followed the gradient poorly.", "The remaining notes are on the crystal's structure and ground state.", "Learned potentials relaxed some other structures of this formula and put them higher, and DFT didn't calculate them, so one may still be lower."]}, "run_times": {"this_property": ["Our DFT code, r²SCAN single point with electric field gradients (40 atoms, 4×4×4 k-mesh): 20 s on 4 vCPUs (AMD EPYC).", "Our DFT code, r²SCAN single point (40 atoms, 4×4×4 k-mesh): 46 s on 4 vCPUs (AMD EPYC).", "Together these used 4.4 vCPU-minutes."]}}